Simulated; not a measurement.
{"formula": "CaLaAu3", "space_group": "Cmcm", "property": "Bader charges", "method": {"name": "r²SCAN, with Bader's analysis of the density", "program": "our DFT code", "known_error": "In our tests on over 100 crystals, our DFT code's and VASP's mean charges of an element differed by 0.01 e in the median, and by about 0.3 e at most, in perchlorates, where our DFT code's match a calculation with all the electrons."}, "notes": ["Sites are numbered by element in the order of the structure's list, and are given only where an element's atoms differ by 0.05 e or more.", "A Bader charge is not an oxidation state: in a salt it's usually smaller, and in an alloy it also counts how the atoms share the space.", "Our own script averages the atoms' charges, and gives any maximum of the density on a bond between two like atoms of a non-metal or metalloid to those atoms.", "Electrons between the atoms, as in an electride, count as an atom's unless the density has a maximum there.", "The values leave out spin–orbit coupling."], "values": {"mean_charges_e": {"Ca": 1.39, "La": 1.68, "Au": -1.02}, "charges_of_unlike_sites_e": {"Au1": -1.26, "Au2": -0.87, "Au3": -0.94}, "mean_basin_volumes_Å3": {"Ca": 14.3, "La": 22.2, "Au": 29.1}}, "structure": {"cell": {"a": 3.829, "b": 28.59, "c": 4.524}, "sites": [["Ca", "4c", 0, 0.2075, 0.25], ["La", "4c", 0, 0.9267, 0.25], ["Au", "4c", 0, 0.3173, 0.25], ["Au", "4c", 0, 0.5266, 0.25], ["Au", "4c", 0, 0.6231, 0.25]], "relaxed_in": "r²SCAN", "starting_structure": "a calculated one from the Alexandria database"}, "ground_state": {"method": "r²SCAN", "program": "our DFT code", "energy_above_hull_meV_per_atom": 19, "magnetic_order": "none"}, "run_times": {"this_property": ["Our DFT code, r²SCAN single point with Bader charges (10 atoms, 495 k-points): 14 s on 16 vCPUs (AMD EPYC)."]}}